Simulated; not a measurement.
{"formula": "Rb2TlIrCl6", "space_group": "Pmmn", "property": "Mössbauer parameters", "of": {"nucleus": "193Ir"}, "method": {"name": "r²SCAN+rVV10", "program": "dft", "known_error": "These runs use's own PAW data, which differ from the ground state's."}, "notes": ["Spin–orbit coupling is left out, which can move the gradients at and beside Tl and Ir. In our tests it moved some heavy elements' by next to nothing, and Bi's in Bi₂Se₃ by over half.", "The remaining notes are on the crystal's structure and ground state.", "In our tests on compounds of Rh, Ir, Pd, Pt or Au with oxygen or a halogen, the gap in r²SCAN+rVV10 was typically 30 to 50% narrower than HSE06's, which may itself be too wide.", "With spin–orbit coupling a gap in r²SCAN+rVV10 is usually too narrow, so it needn't be nearer the real one than the gap without."], "structure": {"origin_choice": 2, "cell": {"a": 7.2, "b": 10.495, "c": 7.765}, "sites": [["Rb", "4e", 0.25, 0.0147, 0.2198], ["Tl", "2a", 0.25, 0.25, 0.7153], ["Ir", "2b", 0.25, 0.75, 0.7798], ["Cl", "4e", 0.25, 0.5262, 0.781], ["Cl", "4f", 0.5196, 0.25, 0.4342], ["Cl", "4f", 0.5199, 0.25, 0.0049]], "relaxed_in": "r²SCAN+rVV10", "starting_structure": "a calculated one from the Alexandria database"}, "values": {"sites": {"Ir": {"isomer_shift_mm_per_s": -2.0, "quadrupole_splitting_mm_per_s": 0.06, "Vzz_1e21_V_per_m2": 0.4, "asymmetry": 0.05, "Vzz_axis": "along c"}}}, "ground_state": {"method": "r²SCAN+rVV10", "program": "dft", "energy_above_hull_meV_per_atom": 37, "magnetic_order": "none"}, "notes_on_the_results": {"notes": ["The parameters are for atoms at rest. Velocities are for the γ ray of 73 keV. The splitting has the sign of eQVzz, for the ground level's tabulated quadrupole moment Q of +751 mb (Stone, IAEA, INDC(NDS)-0833, 2021).", "By Löwdin's projections in the DFT code, Ir's d orbitals hold 7.68 electrons, and dxy + dx²−y² − (dxz + dyz)/2 − dz² is +0.01, with z along the axis of Vzz. These counts move charge from anions to cations, so they compare only between sites with like neighbours, and to about 0.03 electron. A positive imbalance makes Vzz more positive, but uneven p orbitals, which aren't counted, often outweigh it.", "The isomer shift is against Ir metal, from the density at the nucleus by a straight line that is fitted to the measured shifts of 7 sites. So few sites make the known error itself unsure, and five of them are complex ions, which we calculated in salts of our own choice."]}, "run_times": {"this_property": ["r²SCAN+rVV10 single point with electric field gradients (20 atoms, 72 k-points): 37 s on 4 vCPUs (Intel Xeon).", "r²SCAN+rVV10 single point (20 atoms, 72 k-points): 12 s on 16 vCPUs (Intel Xeon).", "Together these used 5.7 vCPU-minutes."]}}